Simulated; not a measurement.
{"material": "amorphous Hf₅₆Si₃₀Al₁₄ oxide", "family": "amorphous high-κ oxides", "design": {"base": "Hf", "second": "Si", "second_percent": 30, "third": "Al", "third_percent": 14, "fourth": null, "fourth_percent": 0, "nitrogen": 0}, "nominal_atomic_percent": {"Al": 4.78, "Hf": 19.11, "O": 65.87, "Si": 10.24}, "method": "One cell of this glass, which learned potentials quenched from the melt and DFT then relaxed. One cell's values scatter about the glass's. Springs kept the hot anions from pairing. So fast a quench leaves more disorder than a real glass has, and the composition may really crystallise or unmix. VASP then calculated the cells in r²SCAN+rVV10 at one k-point, without spin. A cell counts as relaxed if no force is over 0.15 eV/Å. A learned potential proposes how the ions follow a strain or a field, and directions in which it slides are pinned. That can leave one cell's modulus a fifth too high. The moduli are Voigt's averages, an upper bound. Neighbours are counted within 1.32 times the cation's usual distance to its three nearest anions, and their means are over the cations. The mean bond length averages each kind of bond's median. The formation energy is from the elements' crystals and molecules, whose runs had their own cutoff and k-meshes, with no correction. The electrons' responses are plain r²SCAN's. The spectrum is of independent electrons on a finer mesh, with the empty bands raised by HSE06's shift. Tauc's line is fitted where α is 30,000 to 200,000 per cm, and no gap is given where it ends well below the cells' lowest transitions. The index is at 633 nm, from ε∞ in a finite field, with that spectrum's dispersion.", "check_against_measurements": {"summary": "Against measurements on dense films and bulk glasses of oxides and oxynitrides, this method's mean error, and its root-mean-square error in a change, were: density 1% low and 5% (45 cases); Young's modulus 18% low and 21% (29 cases); index 1% high and 3% (34 cases); dielectric constant κ 3% low and 37% (76 cases); Tauc gap 13% low and 23% (31 cases, and 1 with no value). Over amorphous materials of all sorts, they were 1% high and 2% for 50 bond lengths, and 1% high and 13% for 53 coordination numbers. No formation energy or thermal conductivity was compared.", "properties": {"density": {"bar": "met", "least_change_taken_as_resolved": "12%"}, "Young's modulus": {"bar": "missed, with an error in a change of 21% (23% among films), against a bar of 11% and 64% for predicting no change", "least_change_taken_as_resolved": "26%"}, "refractive index": {"bar": "missed, with an error in a change of 4.1% among films, against a bar of 3.5% and 19% for predicting no change", "least_change_taken_as_resolved": "7%"}, "dielectric constant κ": {"bar": "missed, with an error in a change of 37% (45% among films), against a bar of 15% and 90% for predicting no change", "least_change_taken_as_resolved": "57%"}, "Tauc gap": {"bar": "missed, with an error in a change of 23%, against a bar of 9% and 39% for predicting no change", "least_change_taken_as_resolved": "26%"}, "mean bond length": {"bar": "missed, with an error in a change of 2.7% among films, against a bar of 2% and 22% for predicting no change", "least_change_taken_as_resolved": "4%"}, "mean coordination number": {"bar": "missed, with an error in a change of 13% (15% among films), against a bar of 10% and 69% for predicting no change", "least_change_taken_as_resolved": "17%"}}}, "atoms_in_the_cell": {"Al": 4, "Hf": 19, "O": 64, "Si": 10}, "density_g_per_cm3": 6.539, "youngs_modulus_gpa": 99.588, "mean_coordination": 5.303, "mean_bond_length_angstrom": 1.965, "formation_energy_ev_per_atom": -3.411, "static_dielectric_constant": 11.69, "refractive_index": 1.862, "tauc_gap_ev": 5.739, "bulk_modulus_gpa": 68.183, "shear_modulus_gpa": 39.627, "electronic_dielectric_constant": 3.387, "hse06_gap_between_levels_at_gamma_ev": 5.358, "failures": [], "structure_from_the_learned_potential": {"cubic_cell_side_angstrom": 10.715, "positions_angstrom": {"Al": [[6.121, 3.558, 0.389], [2.585, 0.447, 10.542], [8.605, 3.489, 4.1], [0.276, 7.018, 0.477]], "Hf": [[3.384, 1.604, 5.201], [3.921, 4.272, 2.928], [6.034, 0.177, 10.372], [4.509, 2.482, 8.24], [5.506, 7.848, 8.151], [5.642, 4.61, 5.852], [2.87, 7.883, 10.172], [9.205, 9.419, 0.263], [3.332, 10.038, 7.876], [8.028, 5.66, 10.241], [6.172, 10.266, 5.793], [7.432, 7.792, 2.898], [9.445, 2.453, 1.103], [4.378, 7.64, 4.886], [0.601, 4.637, 2.491], [4.594, 9.713, 2.279], [6.4, 1.772, 3.235], [2.268, 4.422, 7.553], [1.578, 8.616, 2.654]], "O": [[8.818, 4.887, 6.097], [7.69, 0.313, 4.433], [9.055, 2.704, 7.819], [3.442, 9.29, 3.813], [6.921, 3.516, 4.599], [5.513, 3.243, 2.06], [4.908, 7.352, 10.213], [7.942, 3.62, 0.265], [0.092, 6.263, 5.011], [3.139, 8.439, 1.38], [6.063, 8.737, 4.28], [8.253, 2.299, 2.686], [0.772, 6.571, 2.127], [5.971, 5.187, 10.442], [7.385, 7.119, 8.804], [7.162, 8.938, 7.141], [0.37, 4.237, 7.208], [4.376, 4.381, 7.489], [9.414, 2.332, 5.109], [3.012, 2.15, 3.122], [3.433, 7.944, 8.227], [0.585, 9.22, 4.279], [8.726, 8.956, 2.206], [7.702, 0.859, 6.709], [1.95, 4.673, 4.034], [2.408, 4.091, 1.451], [4.394, 3.3, 4.844], [9.309, 9.033, 8.941], [2.467, 6.005, 6.325], [2.453, 7.188, 4.104], [7.226, 9.431, 10.697], [9.476, 4.549, 3.049], [5.286, 2.399, 10.101], [5.531, 6.608, 6.487], [9.284, 7.399, 6.838], [1.393, 1.016, 4.486], [7.119, 6.374, 1.416], [0.36, 2.386, 2.516], [9.317, 6.984, 0.16], [2.687, 2.622, 6.804], [2.497, 3.886, 9.466], [1.766, 10.701, 2.061], [1.506, 6.523, 10.082], [2.001, 10.348, 6.393], [3.267, 1.058, 8.963], [6.435, 3.012, 7.479], [5.067, 0.63, 4.316], [1.651, 1.859, 0.218], [0.161, 3.981, 0.428], [4.607, 9.04, 6.387], [6.188, 0.406, 1.829], [4.702, 0.897, 6.79], [5.201, 9.812, 8.841], [0.446, 8.737, 0.854], [4.12, 0.002, 0.573], [2.163, 9.694, 9.604], [9.114, 5.075, 8.732], [4.834, 5.694, 4.259], [5.56, 8.015, 1.909], [7.358, 1.17, 9.23], [10.049, 10.687, 5.947], [8.25, 6.802, 4.424], [4.379, 5.723, 1.659], [9.488, 0.677, 0.431]], "Si": [[0.795, 10.396, 5.315], [7.626, 1.987, 7.912], [1.59, 1.377, 2.838], [8.827, 0.907, 5.464], [9.523, 4.211, 7.469], [1.734, 3.451, 0.104], [1.684, 6.048, 4.935], [5.512, 6.542, 0.853], [8.4, 8.184, 7.961], [9.285, 6.409, 5.566]]}}, "structure_relaxed_by_dft": {"cubic_cell_side_angstrom": 10.685, "positions_angstrom": {"Al": [[6.094, 3.558, 0.393], [2.568, 0.441, 10.52], [8.584, 3.451, 4.048], [0.271, 6.967, 0.44]], "Hf": [[3.347, 1.588, 5.2], [3.915, 4.266, 2.933], [6.022, 0.169, 10.362], [4.475, 2.489, 8.231], [5.494, 7.832, 8.138], [5.654, 4.594, 5.852], [2.844, 7.868, 10.159], [9.191, 9.38, 0.264], [3.322, 10.015, 7.861], [7.987, 5.653, 10.211], [6.139, 10.234, 5.792], [7.41, 7.791, 2.899], [9.41, 2.449, 1.094], [4.351, 7.607, 4.883], [0.599, 4.611, 2.483], [4.565, 9.722, 2.313], [6.341, 1.788, 3.261], [2.277, 4.464, 7.548], [1.564, 8.558, 2.64]], "O": [[8.78, 4.878, 6.098], [7.643, 0.308, 4.425], [9.048, 2.696, 7.797], [3.402, 9.25, 3.834], [6.922, 3.507, 4.582], [5.496, 3.254, 2.059], [4.897, 7.361, 10.193], [7.904, 3.611, 0.259], [0.081, 6.228, 4.963], [3.139, 8.414, 1.396], [6.037, 8.708, 4.278], [8.206, 2.26, 2.664], [0.765, 6.542, 2.096], [5.936, 5.187, 10.417], [7.378, 7.102, 8.77], [7.15, 8.921, 7.114], [0.389, 4.249, 7.162], [4.364, 4.389, 7.457], [9.392, 2.319, 5.081], [3.005, 2.141, 3.114], [3.423, 7.923, 8.216], [0.596, 9.157, 4.286], [8.739, 8.93, 2.218], [7.669, 0.865, 6.696], [1.938, 4.627, 4.04], [2.414, 4.087, 1.454], [4.436, 3.247, 4.818], [9.308, 9.011, 8.911], [2.472, 6.038, 6.294], [2.451, 7.127, 4.038], [7.214, 9.383, 10.672], [9.425, 4.515, 2.984], [5.27, 2.386, 10.084], [5.536, 6.587, 6.476], [9.284, 7.39, 6.807], [1.366, 1.002, 4.451], [7.099, 6.38, 1.414], [0.35, 2.381, 2.502], [9.28, 6.976, 0.156], [2.682, 2.659, 6.778], [2.545, 3.842, 9.437], [1.774, 10.655, 2.04], [1.503, 6.469, 10.013], [2.013, 10.364, 6.362], [3.236, 1.063, 8.939], [6.418, 3.017, 7.469], [5.016, 0.581, 4.282], [1.658, 1.857, 0.247], [0.175, 3.979, 0.418], [4.586, 9.005, 6.383], [6.156, 0.43, 1.83], [4.674, 0.903, 6.769], [5.196, 9.804, 8.801], [0.479, 8.686, 0.802], [4.102, 10.669, 0.562], [2.147, 9.67, 9.573], [9.115, 5.064, 8.728], [4.815, 5.665, 4.269], [5.545, 8.026, 1.918], [7.349, 1.172, 9.227], [10.008, 10.641, 5.933], [8.207, 6.771, 4.412], [4.356, 5.736, 1.676], [9.469, 0.671, 0.434]], "Si": [[0.789, 10.36, 5.298], [7.612, 1.988, 7.905], [1.585, 1.37, 2.809], [8.793, 0.899, 5.448], [9.513, 4.208, 7.454], [1.75, 3.448, 0.106], [1.674, 6.022, 4.907], [5.489, 6.557, 0.868], [8.393, 8.168, 7.928], [9.251, 6.387, 5.548]]}}, "run_times": ["melt and quench on the learned potential PET-MAD-S 1.6 (with VASP's single points, to correct its pressure), 6 runs (97 to 102 atoms): 5,889 to 8,913 s each on 4 vCPUs (AMD EPYC).", "r²SCAN+rVV10 relaxation in VASP, 6 runs (97 to 102 atoms): 331 to 547 s each on 16 vCPUs (AMD EPYC).", "r²SCAN response to a field in VASP, 4 runs (97 to 102 atoms): 1,306 to 2,031 s each on 16 vCPUs (AMD EPYC).", "r²SCAN+rVV10 force constants in VASP, 4 runs (97 to 102 atoms): 529 to 1,986 s each on 16 vCPUs (AMD EPYC).", "r²SCAN+rVV10 elastic constants in VASP, 6 runs (97 to 102 atoms): 868 to 1,475 s each on 16 vCPUs (AMD EPYC).", "HSE06 levels in VASP, 4 runs (97 to 102 atoms): 157 to 208 s each on 16 vCPUs (AMD EPYC, Intel Xeon).", "r²SCAN optical spectrum in VASP, 4 runs (97 to 102 atoms): 437 to 633 s each on 16 vCPUs (AMD EPYC, Intel Xeon)."]}